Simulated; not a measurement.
{"formula": "Ba3MgTa2O9", "space_group": "P-3m1", "property": "relaxed structure and ground state", "method": {"name": "r²SCAN+D4", "program": "dft", "in_general": "The crystal is relaxed with density functional theory in a plane-wave PAW code, using r²SCAN+D4, with spin. That is r²SCAN, a meta-GGA functional, with the D4 correction for dispersion forces. DFT starts from a learned potential's guess (PET-MAD or PET-OMat) where that lies near the starting structure, and from the starting structure too where the guess goes far. A few collinear magnetic orders are tried wherever a moment survives, and the relaxation keeps the starting symmetry unless such an order lowers it. All this is at 0 K, for perfectly ordered crystals, without zero-point energy, spin–orbit coupling or a Hubbard U. D4 adds an attraction between pairs of atoms, whose strength goes by their elements, their numbers of neighbours and their estimated charges, and a term for triples. For many elements the pairs' strength can change abruptly with the number of neighbours, which put steps of up to 40 meV per atom in the energies of their measured crystals as we scaled the cells. Such steps turned up with Be, Na, Mg, K, Ca, Cr, Mn, Fe, Co, Ni, Rb, Sr, Tc, Ru, Pd, In, Sn, Cs, Ba, Eu, Re, Os, Tl and Pb, though seldom with some of them. Smaller ones, of up to about 7 meV per atom, also turned up with some of the other elements, most often Mo and W."}, "notes": ["The dispersion term of r²SCAN+D4 can change abruptly with an atom's number of neighbours. As we scaled measured crystals' cells, this put steps of up to 29 meV per atom in the energies of some with Mg, and of up to 10 meV per atom in the energies of some with Ba. We didn't check this crystal or its elements' references for such a step. One could make its cell and energy wrong."], "values": {"volume_Å3_per_atom": 13.62, "density_g_per_cm3": 7.66, "formation_energy_eV_per_atom": -3.359, "band_gap_eV": 3.89, "least_direct_gap_eV": 4.07, "magnetic_order": "none"}, "structure": {"cell": {"a": 5.769, "c": 7.089}, "sites": [["Ba", "1a", 0, 0, 0], ["Ba", "2d", "1/3", "2/3", 0.3364], ["Mg", "1b", 0, 0, 0.5], ["Ta", "2d", "1/3", "2/3", 0.8229], ["O", "3e", 0.5, 0, 0], ["O", "6i", 0.1717, 0.8283, 0.675]], "relaxed_in": "r²SCAN+D4", "starting_structure": "a measured one from the Crystallography Open Database", "before_relaxation": {"space_group": "P-3m1", "cell": {"a": 5.774, "c": 7.094}, "sites": [["Ba", "1a", 0, 0, 0], ["Ba", "2d", "1/3", "2/3", 0.335], ["Mg", "1b", 0, 0, 0.5], ["Ta", "2d", "1/3", "2/3", 0.8224], ["O", "3e", 0.5, 0, 0], ["O", "6i", 0.1708, 0.8292, 0.6748]]}}, "measured": ["Measured at an unlisted temperature: a = 5.774 Å and c = 7.094 Å (Lufaso, Chemistry of Materials, 2004; COD 4000400). The relaxed volume is 0.2% smaller. In the measured cell, the relaxed fractional coordinates put every atom within 0.01 Å of its measured place."], "notes_on_the_results": {"notes": ["Relaxed Ba₃MgTa₂O₉: space group P-3m1, 15 atoms in the primitive cell, 13.62 Å³ per atom, 7.66 g/cm³", "Neighbours: Ba1 has 12 O (6 at 2.87 and 6 at 2.88 Å) [BaO₁₂ cuboctahedron]. Ba2 has 12 O (9 at 2.89 and 3 at 2.91 Å) [BaO₁₂ cuboctahedron]. Mg has 6 O at 2.12 Å [MgO₆ octahedron]. Ta has 6 O (3 at 1.93 and 3 at 2.09 Å) [TaO₆ octahedron]. O1 has 2 Ta at 2.09 Å (180° apart) and 4 Ba (2 at 2.88 and 2 at 2.91 Å). O2 has 1 Ta at 1.93 Å, 1 Mg at 2.12 Å and 4 Ba (1 at 2.87 and 3 at 2.89 Å). The shortest Ba–Ta distance is 3.45 Å and Ba–Mg 3.53 Å.", "Formation energy: −3.359 eV per atom, from bcc Ba (space group Im-3m), hcp Mg (space group P6_3/mmc), bcc Ta (space group Im-3m) and O₂ molecules.", "Magnetism: no moments survive from a start with parallel spins.", "Band gap (r²SCAN+D4): 3.89 eV, indirect, from A to Γ. The least direct gap is 4.07 eV, at Γ."]}, "run_times": {"this_calculation": ["r²SCAN+D4 single point, 2 runs (15 atoms): 7 s (243 k-points) and 15 s (4×4×4 k-mesh, spin-polarised) on 4 vCPUs (AMD EPYC).", "r²SCAN+D4 relaxation (15 atoms, 4×4×4 k-mesh, 8 steps): 32 s on 4 vCPUs (AMD EPYC).", "r²SCAN+D4 single point with band energies, 2 runs (15 atoms, 4×4×4 k-mesh): 6 s (bands at 7 k-points) and 11 s (bands at 39 k-points) on 4 vCPUs (AMD EPYC).", "Together these used 4.7 vCPU-minutes."]}}